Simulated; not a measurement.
{"formula": "Ho6Co2Al", "space_group": "Immm", "property": "magnetic ground state among collinear orders", "method": {"name": "r²SCAN", "program": "our DFT code", "known_error": "On metals of V to Ni other than oxides and halides in our tests, it told rightly whether a magnet has a net moment or is an antiferromagnet in 82 of 96, made strong magnets' net moments 14% too large on average, and gave moments to 13 of 22 that have no magnetic order. Its competing phases and elements may have used one too. Put on one zero, their energies agreed within 0.13 meV per atom in nine of ten, but about one magnetic run in fifty ended in another state."}, "notes": ["The moments are spins alone, and a site's is that within a sphere whose radius is about 0.4 of its atom's shortest bond.", "A label such as Ho1 counts that element's sites, in the structure's order.", "Ho is calculated as trivalent, with its 4f electrons held in the core, so their moment and levels are left out. Its PAW file is pslibrary's, regenerated with an added f projector that was set by agreement with VASP.", "r²SCAN puts the magnetic metals Cr, Fe and Co too low in energy beside many of their compounds, so one that has been made can seem unstable, most of all where that element is among its competing phases."], "caution": "Some of these results are doubtful; see the notes after them.", "values": {"magnetic_order_without_4f_moments": "antiferromagnetic", "kind_of_order_is_decided_in_this_method": true, "net_moment_without_4f_moments_μB_per_formula_unit": 0.0, "site_moments_without_4f_moments_μB": {"Ho1": [0.08, -0.08], "Ho2": [0.07, -0.07], "Co1": [0.72, -0.72], "Co2": [0.71, -0.71]}, "list_of_orders": [{"order": "the ground state's order (spins opposed in none of the Co1–Co1 pairs at 3.23 Å, none of the Co1–Co2 pairs at 4.11 Å and all at 5.67 Å)", "energy_meV_per_magnetic_atom": -5.3}, {"order": "spins opposed in none of the Co1–Co1 pairs at 3.23 Å, all of the Co1–Co2 pairs at 4.11 Å and none at 5.67 Å", "energy_meV_per_magnetic_atom": -3.3}, {"order": "spins opposed in none of the Co1–Co1 pairs at 3.23 Å, none of the Co1–Co2 pairs at 4.11 Å and half at 5.67 Å", "energy_meV_per_magnetic_atom": -2.0}, {"order": "spins opposed in none of the Co1–Co1 pairs at 3.23 Å, all of the Co1–Co2 pairs at 4.11 Å and all at 5.67 Å (0.6 μB on Co)", "energy_meV_per_magnetic_atom": 0}]}, "structure": {"cell": {"a": 9.165, "b": 9.508, "c": 9.811}, "sites": [["Ho", "8l", 0, 0.3017, 0.2381], ["Ho", "8m", 0.1878, 0, 0.1743], ["Ho", "8n", 0.2827, 0.3186, 0], ["Co", "4g", 0, 0.1694, 0], ["Co", "4i", 0, 0, 0.3871], ["Al", "2b", 0, 0.5, 0.5], ["Al", "2d", 0.5, 0, 0.5]], "relaxed_in": "r²SCAN", "starting_structure": "a calculated one from the Open Quantum Materials Database"}, "ground_state": {"method": "r²SCAN", "program": "our DFT code", "energy_above_hull_meV_per_atom": 7}, "notes_on_the_results": {"notes": ["By their coarse meshes of k-points, the list's energies can be several meV off.", "Spins are parallel out to 4.13 Å, and opposed in all of the Co1–Co2 pairs at 5.67 Å and in none at 6.23 Å. The spins form alternating (100) layers, 4.6 Å apart. DFT often gives a metal weak moments, outside its 4f shells, that the real one lacks, so this one's may not be real.", "This is the lowest state found from 19 collinear starts. The list's distances and energies, per Co, are from rougher runs with fewer k-points, on the structure relaxed from parallel spins. With the two compared states relaxed and with the full k-points, this state lies 5.0 meV per Co below the state that parallel spins led to. Some spins of a parallel start turned over by themselves, so there is no relaxed parallel state to compare with. One of the rougher runs did end with its spins parallel on Co1 (0.4 μB on only half of the Co), at +2.0 on the list's scale. The list leaves out further states, from −1.5 up."]}}